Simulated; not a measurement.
{"material": "amorphous Ta₀.₇Y₀.₃O₁.₆N₀.₄ on GaN", "family": "amorphous insulators on GaN and silicon carbide", "design": {"channel": "GaN", "host": "Ta", "guest": "Y", "share": 0.3, "nitrogen": 0.2}, "what": "one periodic stack of amorphous Ta₀.₇Y₀.₃O₁.₆N₀.₄ and GaN(0001), with two interfaces", "formula": "Ga120Ta25Y11H18N136O64", "method": "Quenched from the melt with the learned potential PET-MAD, and partly relaxed in r²SCAN with the channel's inner planes held. The barriers use this stack's line-up, HSE06 edges for the channel, and dielectric-dependent PBE0 edges for the vibrating glass. The channel is two mirrored halves, whose backs are capped with hydrogen and face each other across a gap.", "check_against_measurements": {"summary": "Barriers for holes were compared with 18 photoemission values from three groups, mostly of simple oxides on GaN. A change of insulator within one group's values was 0.63 eV off, against 1.03 eV for predicting no change, but among the metal oxides alone it was hardly better than predicting no change. Barriers for electrons failed the same check (1.6 eV off, no better than no change), and oxynitrides, the interface's own dipole and the other properties are unchecked.", "properties": {"barrier for holes": {"bar": "missed, with an error in a change of 0.63 eV, where 0.5 was allowed and predicting no change gives 1.03", "least_change_taken_as_resolved": "0.65 eV"}}, "failed": {"barrier for electrons": "an error in a change of 1.63 eV, against a bar of 0.50 and 1.60 for predicting no change"}}, "known_limit": "Against 12 measured cases on GaN and SiC, ten of this method's conduction edges were within about 0.8 eV, as often high as low. MgO's was about 3 eV too low, and that of an oxide of Al and Ti 1.5 eV too high. So a change in the barrier for electrons between insulators was no better than predicting none.", "caveats": ["By our own rule, a cell is partly crystallised if its cations' strongest Bragg peak is over half a perfect crystal's. Glassy ones have 0.15 to 0.4 of it, and some lie between.", "The hybrid's gaps of these glasses can miss those of real films by about 2 eV either way. Silica's is 9.9 eV against a measured 8.9 (Afanas'ev and Stesmans, 2000), and MgO's barriers on GaN are 2.3 eV for holes and 0.1 for electrons, against a measured 1.2 and 2.8 (Supardan and colleagues, 2019)."], "against_photoemission": "This very pair wasn't compared. In the check's Ta₂O₅ on GaN, the insulator's conduction edge over the channel's valence edge is 0.78 eV above one group's measured value, and the barrier for holes is 0.44 eV above one group's measured value. Nitrogen moves the valence edge, and this design may miss by another amount.", "quench_ps": 13.8, "partly_crystallised": false, "strongest_bragg_peak_of_the_cations": 0.242, "barriers_ev": {"electrons": 0.939, "holes": 0.381}, "r2scan_gap_at_one_k_point_ev": 1.922, "largest_force_left_ev_angstrom": 0.075, "structure_from_learned_potential": {"lattice_angstrom": [[9.567, 5.524, 0.0], [-9.567, 5.524, 0.0], [0.0, 0.0, 46.718]], "sites_fractional": [["Ga", 0.9977, 0.4985, 0.5989], ["Ga", 0.167, 0.8349, 0.6047], ["Ga", 0.9978, 0.9974, 0.6023], ["Ga", 0.1649, 0.3326, 0.5986], ["Ga", 0.3364, 0.6678, 0.598], ["Ga", 0.3326, 0.1652, 0.5999], ["Ga", 0.4963, 0.4971, 0.5989], ["Ga", 0.6643, 0.8323, 0.6001], ["Ga", 0.499, 0.9994, 0.5991], ["Ga", 0.6675, 0.3376, 0.6001], ["Ga", 0.8342, 0.6643, 0.6003], ["Ga", 0.8319, 0.1671, 0.6018], ["N", 0.1666, 0.6686, 0.5877], ["N", 0.3314, 0.9987, 0.5873], ["N", 0.1635, 0.1631, 0.5874], ["N", 0.3317, 0.4983, 0.5855], ["N", 0.5015, 0.8355, 0.5854], ["N", 0.4985, 0.332, 0.5863], ["N", 0.6657, 0.6648, 0.5873], ["N", 0.8331, 0.0005, 0.5882], ["N", 0.667, 0.1684, 0.5875], ["N", 0.8332, 0.5001, 0.5855], ["N", 0.0001, 0.8334, 0.5882], ["N", 0.9976, 0.3305, 0.5867], ["Ga", 0.1664, 0.6679, 0.5454], ["Ga", 0.3323, 0.9991, 0.5453], ["Ga", 0.1659, 0.1654, 0.5451], ["Ga", 0.3333, 0.4998, 0.5441], ["Ga", 0.5006, 0.8339, 0.5442], ["Ga", 0.5, 0.3329, 0.5446], ["Ga", 0.667, 0.6666, 0.5451], ["Ga", 0.8338, 0.0004, 0.5456], ["Ga", 0.6672, 0.1671, 0.5452], ["Ga", 0.8331, 0.5001, 0.5444], ["Ga", 0.0007, 0.8336, 0.5459], ["Ga", 0.9992, 0.3326, 0.5448], ["N", 0.0, 0.5, 0.5313], ["N", 0.1667, 0.8333, 0.5313], ["N", 0.0, 0.0, 0.5313], ["N", 0.1667, 0.3333, 0.5313], ["N", 0.3333, 0.6667, 0.5313], ["N", 0.3333, 0.1667, 0.5313], ["N", 0.5, 0.5, 0.5313], ["N", 0.6667, 0.8333, 0.5313], ["N", 0.5, 0.0, 0.5313], ["N", 0.6667, 0.3333, 0.5313], ["N", 0.8333, 0.6667, 0.5313], ["N", 0.8333, 0.1667, 0.5313], ["Ga", 0.0, 0.5, 0.4894], ["Ga", 0.1667, 0.8333, 0.4894], ["Ga", 0.0, 0.0, 0.4894], ["Ga", 0.1667, 0.3333, 0.4894], ["Ga", 0.3333, 0.6667, 0.4894], ["Ga", 0.3333, 0.1667, 0.4894], ["Ga", 0.5, 0.5, 0.4894], ["Ga", 0.6667, 0.8333, 0.4894], ["Ga", 0.5, 0.0, 0.4894], ["Ga", 0.6667, 0.3333, 0.4894], ["Ga", 0.8333, 0.6667, 0.4894], ["Ga", 0.8333, 0.1667, 0.4894], ["N", 0.1667, 0.6667, 0.4757], ["N", 0.3333, 1.0, 0.4757], ["N", 0.1667, 0.1667, 0.4757], ["N", 0.3333, 0.5, 0.4757], ["N", 0.5, 0.8333, 0.4757], ["N", 0.5, 0.3333, 0.4757], ["N", 0.6667, 0.6667, 0.4757], ["N", 0.8333, 1.0, 0.4757], ["N", 0.6667, 0.1667, 0.4757], ["N", 0.8333, 0.5, 0.4757], ["N", 0.0, 0.8333, 0.4757], ["N", 1.0, 0.3333, 0.4757], ["Ga", 0.1667, 0.6667, 0.4338], ["Ga", 0.3333, 1.0, 0.4338], ["Ga", 0.1667, 0.1667, 0.4338], ["Ga", 0.3333, 0.5, 0.4338], ["Ga", 0.5, 0.8333, 0.4338], ["Ga", 0.5, 0.3333, 0.4338], ["Ga", 0.6667, 0.6667, 0.4338], ["Ga", 0.8333, 1.0, 0.4338], ["Ga", 0.6667, 0.1667, 0.4338], ["Ga", 0.8333, 0.5, 0.4338], ["Ga", 0.0, 0.8333, 0.4338], ["Ga", 1.0, 0.3333, 0.4338], ["N", 0.0, 0.5, 0.4201], ["N", 0.1667, 0.8333, 0.4201], ["N", 0.0, 0.0, 0.4201], ["N", 0.1667, 0.3333, 0.4201], ["N", 0.3333, 0.6667, 0.4201], ["N", 0.3333, 0.1667, 0.4201], ["N", 0.5, 0.5, 0.4201], ["N", 0.6667, 0.8333, 0.4201], ["N", 0.5, 0.0, 0.4201], ["N", 0.6667, 0.3333, 0.4201], ["N", 0.8333, 0.6667, 0.4201], ["N", 0.8333, 0.1667, 0.4201], ["Ga", 0.0, 0.5, 0.3782], ["Ga", 0.1667, 0.8333, 0.3782], ["Ga", 0.0, 0.0, 0.3782], ["Ga", 0.1667, 0.3333, 0.3782], ["Ga", 0.3333, 0.6667, 0.3782], ["Ga", 0.3333, 0.1667, 0.3782], ["Ga", 0.5, 0.5, 0.3782], ["Ga", 0.6667, 0.8333, 0.3782], ["Ga", 0.5, 0.0, 0.3782], ["Ga", 0.6667, 0.3333, 0.3782], ["Ga", 0.8333, 0.6667, 0.3782], ["Ga", 0.8333, 0.1667, 0.3782], ["N", 0.1667, 0.6667, 0.3645], ["N", 0.3333, 1.0, 0.3645], ["N", 0.1667, 0.1667, 0.3645], ["N", 0.3333, 0.5, 0.3645], ["N", 0.5, 0.8333, 0.3645], ["N", 0.5, 0.3333, 0.3645], ["N", 0.6667, 0.6667, 0.3645], ["N", 0.8333, 1.0, 0.3645], ["N", 0.6667, 0.1667, 0.3645], ["N", 0.8333, 0.5, 0.3645], ["N", 0.0, 0.8333, 0.3645], ["N", 1.0, 0.3333, 0.3645], ["H", 0.3333, 1.0, 0.3427], ["H", 0.1667, 0.1667, 0.3427], ["H", 0.3333, 0.5, 0.3427], ["H", 0.5, 0.8333, 0.3427], ["H", 0.6667, 0.6667, 0.3427], ["H", 0.6667, 0.1667, 0.3427], ["H", 0.8333, 0.5, 0.3427], ["H", 0.0, 0.8333, 0.3427], ["H", 1.0, 0.3333, 0.3427], ["Ga", 0.0031, 0.5006, 0.0029], ["Ga", 0.1671, 0.8348, 0.9979], ["Ga", 0.9851, 0.9896, 0.9952], ["Ga", 0.1659, 0.3367, 0.9961], ["Ga", 0.3348, 0.6677, 0.004], ["Ga", 0.3368, 0.1702, 0.9937], ["Ga", 0.5015, 0.5045, 0.9996], ["Ga", 0.6642, 0.834, 0.0037], ["Ga", 0.5034, 0.9995, 0.0019], ["Ga", 0.6703, 0.3315, 0.0019], ["Ga", 0.8337, 0.6597, 0.9979], ["Ga", 0.8442, 0.167, 0.0018], ["N", 0.1671, 0.6709, 0.0142], ["N", 0.334, 0.0051, 0.0117], ["N", 0.164, 0.1627, 0.0074], ["N", 0.3322, 0.4971, 0.0144], ["N", 0.4979, 0.8348, 0.0167], ["N", 0.4998, 0.3326, 0.0114], ["N", 0.6716, 0.6669, 0.0133], ["N", 0.8361, 0.9987, 0.0154], ["N", 0.6734, 0.1656, 0.0138], ["N", 0.8333, 0.4981, 0.0147], ["N", 0.9981, 0.8309, 0.0115], ["N", 0.0072, 0.3374, 0.0152], ["Ga", 0.1666, 0.6681, 0.056], ["Ga", 0.3325, 0.0011, 0.0544], ["Ga", 0.166, 0.1658, 0.053], ["Ga", 0.3325, 0.4984, 0.0556], ["Ga", 0.4999, 0.8339, 0.0573], ["Ga", 0.4987, 0.3325, 0.0546], ["Ga", 0.6678, 0.6661, 0.0554], ["Ga", 0.835, 0.0002, 0.0562], ["Ga", 0.6681, 0.1664, 0.0559], ["Ga", 0.8334, 0.5006, 0.0561], ["Ga", 0.9995, 0.8333, 0.0541], ["Ga", 0.0021, 0.334, 0.0561], ["N", 0.0, 0.5, 0.0693], ["N", 0.1667, 0.8333, 0.0693], ["N", 0.0, 0.0, 0.0693], ["N", 0.1667, 0.3333, 0.0693], ["N", 0.3333, 0.6667, 0.0693], ["N", 0.3333, 0.1667, 0.0693], ["N", 0.5, 0.5, 0.0693], ["N", 0.6667, 0.8333, 0.0693], ["N", 0.5, 0.0, 0.0693], ["N", 0.6667, 0.3333, 0.0693], ["N", 0.8333, 0.6667, 0.0693], ["N", 0.8333, 0.1667, 0.0693], ["Ga", 0.0, 0.5, 0.1112], ["Ga", 0.1667, 0.8333, 0.1112], ["Ga", 0.0, 0.0, 0.1112], ["Ga", 0.1667, 0.3333, 0.1112], ["Ga", 0.3333, 0.6667, 0.1112], ["Ga", 0.3333, 0.1667, 0.1112], ["Ga", 0.5, 0.5, 0.1112], ["Ga", 0.6667, 0.8333, 0.1112], ["Ga", 0.5, 0.0, 0.1112], ["Ga", 0.6667, 0.3333, 0.1112], ["Ga", 0.8333, 0.6667, 0.1112], ["Ga", 0.8333, 0.1667, 0.1112], ["N", 0.1667, 0.6667, 0.1249], ["N", 0.3333, 1.0, 0.1249], ["N", 0.1667, 0.1667, 0.1249], ["N", 0.3333, 0.5, 0.1249], ["N", 0.5, 0.8333, 0.1249], ["N", 0.5, 0.3333, 0.1249], ["N", 0.6667, 0.6667, 0.1249], ["N", 0.8333, 1.0, 0.1249], ["N", 0.6667, 0.1667, 0.1249], ["N", 0.8333, 0.5, 0.1249], ["N", 0.0, 0.8333, 0.1249], ["N", 1.0, 0.3333, 0.1249], ["Ga", 0.1667, 0.6667, 0.1668], ["Ga", 0.3333, 1.0, 0.1668], ["Ga", 0.1667, 0.1667, 0.1668], ["Ga", 0.3333, 0.5, 0.1668], ["Ga", 0.5, 0.8333, 0.1668], ["Ga", 0.5, 0.3333, 0.1668], ["Ga", 0.6667, 0.6667, 0.1668], ["Ga", 0.8333, 1.0, 0.1668], ["Ga", 0.6667, 0.1667, 0.1668], ["Ga", 0.8333, 0.5, 0.1668], ["Ga", 0.0, 0.8333, 0.1668], ["Ga", 1.0, 0.3333, 0.1668], ["N", 0.0, 0.5, 0.1805], ["N", 0.1667, 0.8333, 0.1805], ["N", 0.0, 0.0, 0.1805], ["N", 0.1667, 0.3333, 0.1805], ["N", 0.3333, 0.6667, 0.1805], ["N", 0.3333, 0.1667, 0.1805], ["N", 0.5, 0.5, 0.1805], ["N", 0.6667, 0.8333, 0.1805], ["N", 0.5, 0.0, 0.1805], ["N", 0.6667, 0.3333, 0.1805], ["N", 0.8333, 0.6667, 0.1805], ["N", 0.8333, 0.1667, 0.1805], ["Ga", 0.0, 0.5, 0.2224], ["Ga", 0.1667, 0.8333, 0.2224], ["Ga", 0.0, 0.0, 0.2224], ["Ga", 0.1667, 0.3333, 0.2224], ["Ga", 0.3333, 0.6667, 0.2224], ["Ga", 0.3333, 0.1667, 0.2224], ["Ga", 0.5, 0.5, 0.2224], ["Ga", 0.6667, 0.8333, 0.2224], ["Ga", 0.5, 0.0, 0.2224], ["Ga", 0.6667, 0.3333, 0.2224], ["Ga", 0.8333, 0.6667, 0.2224], ["Ga", 0.8333, 0.1667, 0.2224], ["N", 0.1667, 0.6667, 0.2361], ["N", 0.3333, 1.0, 0.2361], ["N", 0.1667, 0.1667, 0.2361], ["N", 0.3333, 0.5, 0.2361], ["N", 0.5, 0.8333, 0.2361], ["N", 0.5, 0.3333, 0.2361], ["N", 0.6667, 0.6667, 0.2361], ["N", 0.8333, 1.0, 0.2361], ["N", 0.6667, 0.1667, 0.2361], ["N", 0.8333, 0.5, 0.2361], ["N", 0.0, 0.8333, 0.2361], ["N", 1.0, 0.3333, 0.2361], ["H", 0.3333, 1.0, 0.2579], ["H", 0.1667, 0.1667, 0.2579], ["H", 0.3333, 0.5, 0.2579], ["H", 0.5, 0.8333, 0.2579], ["H", 0.6667, 0.6667, 0.2579], ["H", 0.6667, 0.1667, 0.2579], ["H", 0.8333, 0.5, 0.2579], ["H", 0.0, 0.8333, 0.2579], ["H", 1.0, 0.3333, 0.2579], ["O", 0.1829, 0.3461, 0.6384], ["O", 0.3439, 0.1888, 0.6397], ["O", 0.8303, 0.152, 0.8591], ["Ta", 0.6277, 0.6898, 0.7738], ["N", 0.3811, 0.2, 0.9485], ["O", 0.9136, 0.9165, 0.9573], ["O", 0.7154, 0.6694, 0.8049], ["O", 0.8432, 0.6139, 0.9585], ["Ta", 0.5314, 0.1689, 0.9367], ["O", 0.4537, 0.6784, 0.7852], ["Y", 0.9879, 0.8008, 0.9287], ["N", 0.7946, 0.0533, 0.9159], ["Ta", 0.8727, 0.1186, 0.8212], ["O", 0.1964, 0.8392, 0.8954], ["Ta", 0.4916, 0.8353, 0.6622], ["O", 0.9425, 0.5994, 0.9099], ["Ta", 0.7614, 0.2712, 0.8718], ["O", 0.687, 0.3007, 0.909], ["O", 0.6969, 0.4112, 0.7876], ["Y", 0.531, 0.1724, 0.6683], ["O", 0.4762, 0.4801, 0.6396], ["N", 0.5725, 0.7539, 0.6928], ["O", 0.4606, 0.0257, 0.9085], ["O", 0.7347, 0.8498, 0.7496], ["N", 0.119, 0.1856, 0.9133], ["O", 0.9396, 0.1867, 0.9675], ["Ta", 0.3201, 0.3278, 0.6606], ["O", 0.3273, 0.0269, 0.6966], ["N", 0.7838, 0.7662, 0.9064], ["N", 0.9011, 0.2795, 0.8007], ["O", 0.1271, 0.5905, 0.7884], ["O", 0.8629, 0.0213, 0.6984], ["Y", 0.4961, 0.8252, 0.8288], ["Ta", 0.3114, 0.2551, 0.9126], ["Ta", 0.8441, 0.4989, 0.665], ["O", 0.0274, 0.6207, 0.6838], ["O", 0.8823, 0.4043, 0.747], ["O", 0.9958, 0.6738, 0.8384], ["Ta", 0.6061, 0.2315, 0.8018], ["O", 0.9901, 0.9945, 0.6431], ["Y", 0.171, 0.5349, 0.6655], ["O", 0.0203, 0.2434, 0.7487], ["O", 0.359, 0.673, 0.6371], ["O", 0.1663, 0.8358, 0.9581], ["Ta", 0.6436, 0.8961, 0.7186], ["Ta", 0.0628, 0.8189, 0.7463], ["O", 0.6206, 0.1053, 0.7781], ["Ta", 0.6076, 0.6421, 0.8884], ["O", 0.7145, 0.9556, 0.8112], ["Y", 0.3312, 0.8276, 0.9336], ["O", 0.0367, 0.8737, 0.7036], ["N", 0.6278, 0.0272, 0.6912], ["Ta", 0.0058, 0.3918, 0.7693], ["Ta", 0.3378, 0.1858, 0.7196], ["O", 0.8919, 0.6638, 0.7456], ["N", 0.7667, 0.3198, 0.6867], ["Ta", 0.1872, 0.8235, 0.6824], ["Y", 0.7156, 0.4525, 0.736], ["Ta", 0.9654, 0.2054, 0.9278], ["Y", 0.6483, 0.6412, 0.6644], ["O", 0.6879, 0.3181, 0.9615], ["Y", 0.1878, 0.062, 0.8001], ["O", 0.6423, 0.815, 0.6394], ["Ta", 0.3336, 0.9909, 0.8708], ["Ta", 0.8579, 0.4608, 0.9381], ["N", 0.2056, 0.5092, 0.7428], ["N", 0.2623, 0.7091, 0.8449], ["O", 0.0341, 0.1071, 0.8165], ["O", 0.2147, 0.3964, 0.9572], ["O", 0.9448, 0.3582, 0.914], ["O", 0.4845, 0.9917, 0.8529], ["N", 0.2037, 0.7755, 0.7393], ["O", 0.342, 0.845, 0.7916], ["O", 0.3002, 0.3109, 0.7408], ["Ta", 0.2954, 0.6895, 0.761], ["O", 0.5003, 0.5435, 0.9618], ["O", 0.6555, 0.5281, 0.868], ["O", 0.9061, 0.4371, 0.8616], ["O", 0.2569, 0.6147, 0.9132], ["O", 0.5709, 0.7301, 0.8596], ["O", 0.5864, 0.5447, 0.7503], ["O", 0.4146, 0.1554, 0.7944], ["O", 0.7468, 0.5545, 0.6917], ["O", 0.4552, 0.3177, 0.6883], ["O", 0.2222, 0.948, 0.8357], ["O", 0.4149, 0.4619, 0.9063], ["O", 0.5022, 0.9917, 0.6393], ["O", 0.4993, 0.0237, 0.9622], ["Ta", 0.1651, 0.7504, 0.8186], ["Ta", 0.168, 0.3465, 0.7217], ["N", 0.3476, 0.1647, 0.8823], ["O", 0.9923, 0.4817, 0.9635], ["O", 0.6539, 0.8847, 0.9676], ["O", 0.6744, 0.353, 0.6394], ["O", 0.2184, 0.0401, 0.7487], ["Ta", 0.0136, 0.0092, 0.6822], ["Ta", 0.3635, 0.5581, 0.9394], ["Ta", 0.8255, 0.1874, 0.6809], ["O", 0.3522, 0.6908, 0.965], ["O", 0.51, 0.2233, 0.7352], ["O", 0.8317, 0.1682, 0.6421], ["O", 0.476, 0.8406, 0.741], ["N", 0.1719, 0.8512, 0.6447], ["N", 0.175, 0.1781, 0.6914], ["Ta", 0.7363, 0.8785, 0.9331], ["O", 0.5388, 0.736, 0.9202], ["N", 0.6497, 0.275, 0.842], ["O", 0.2996, 0.4552, 0.6884], ["O", 0.8216, 0.6386, 0.6398], ["Y", 0.7739, 0.5371, 0.8313], ["Y", 0.1057, 0.6033, 0.8806], ["Y", 0.4241, 0.0083, 0.7557], ["O", 0.0764, 0.8459, 0.7867], ["N", 0.3222, 0.7636, 0.6834], ["O", 0.0206, 0.3184, 0.6923], ["O", 0.9804, 0.4816, 0.6382]]}, "structure_after_r2scan": {"lattice_angstrom": [[9.567, 5.524, 0.0], [-9.567, 5.524, 0.0], [0.0, 0.0, 46.718]], "sites_fractional": [["Ga", 0.9998, 0.5018, 0.5992], ["Ga", 0.1689, 0.8377, 0.6052], ["Ga", 0.9998, 0.0007, 0.6029], ["Ga", 0.1665, 0.3358, 0.5988], ["Ga", 0.3388, 0.6712, 0.5988], ["Ga", 0.3342, 0.1683, 0.6001], ["Ga", 0.4978, 0.4996, 0.5991], ["Ga", 0.6653, 0.8338, 0.6007], ["Ga", 0.5012, 0.0024, 0.6], ["Ga", 0.6698, 0.341, 0.6005], ["Ga", 0.8348, 0.6669, 0.6008], ["Ga", 0.8336, 0.1699, 0.6022], ["N", 0.1689, 0.6715, 0.5878], ["N", 0.3334, 0.0014, 0.5876], ["N", 0.1648, 0.166, 0.5875], ["N", 0.3336, 0.5018, 0.5856], ["N", 0.5036, 0.8388, 0.5857], ["N", 0.5007, 0.3348, 0.5863], ["N", 0.667, 0.6673, 0.5873], ["N", 0.8344, 0.0026, 0.5886], ["N", 0.669, 0.1713, 0.5877], ["N", 0.8354, 0.5035, 0.5858], ["N", 0.0018, 0.8362, 0.5886], ["N", 0.9987, 0.3332, 0.5868], ["Ga", 0.167, 0.6684, 0.5457], ["Ga", 0.3327, 0.9994, 0.5456], ["Ga", 0.166, 0.1658, 0.5453], ["Ga", 0.3335, 0.5004, 0.5443], ["Ga", 0.5008, 0.8344, 0.5445], ["Ga", 0.5003, 0.3333, 0.5448], ["Ga", 0.6671, 0.6669, 0.5452], ["Ga", 0.8339, 0.0006, 0.5459], ["Ga", 0.6673, 0.1674, 0.5455], ["Ga", 0.8333, 0.5005, 0.5446], ["Ga", 0.0009, 0.834, 0.5462], ["Ga", 0.9993, 0.333, 0.545], ["N", 0.0, 0.5, 0.5313], ["N", 0.1667, 0.8333, 0.5313], ["N", 0.0, 0.0, 0.5313], ["N", 0.1667, 0.3333, 0.5313], ["N", 0.3333, 0.6667, 0.5313], ["N", 0.3333, 0.1667, 0.5313], ["N", 0.5, 0.5, 0.5313], ["N", 0.6667, 0.8333, 0.5313], ["N", 0.5, 0.0, 0.5313], ["N", 0.6667, 0.3333, 0.5313], ["N", 0.8333, 0.6667, 0.5313], ["N", 0.8333, 0.1667, 0.5313], ["Ga", 0.0, 0.5, 0.4894], ["Ga", 0.1667, 0.8333, 0.4894], ["Ga", 0.0, 0.0, 0.4894], ["Ga", 0.1667, 0.3333, 0.4894], ["Ga", 0.3333, 0.6667, 0.4894], ["Ga", 0.3333, 0.1667, 0.4894], ["Ga", 0.5, 0.5, 0.4894], ["Ga", 0.6667, 0.8333, 0.4894], ["Ga", 0.5, 0.0, 0.4894], ["Ga", 0.6667, 0.3333, 0.4894], ["Ga", 0.8333, 0.6667, 0.4894], ["Ga", 0.8333, 0.1667, 0.4894], ["N", 0.1667, 0.6667, 0.4757], ["N", 0.3333, 1.0, 0.4757], ["N", 0.1667, 0.1667, 0.4757], ["N", 0.3333, 0.5, 0.4757], ["N", 0.5, 0.8333, 0.4757], ["N", 0.5, 0.3333, 0.4757], ["N", 0.6667, 0.6667, 0.4757], ["N", 0.8333, 1.0, 0.4757], ["N", 0.6667, 0.1667, 0.4757], ["N", 0.8333, 0.5, 0.4757], ["N", 0.0, 0.8333, 0.4757], ["N", 1.0, 0.3333, 0.4757], ["Ga", 0.1667, 0.6667, 0.4338], ["Ga", 0.3333, 1.0, 0.4338], ["Ga", 0.1667, 0.1667, 0.4338], ["Ga", 0.3333, 0.5, 0.4338], ["Ga", 0.5, 0.8333, 0.4338], ["Ga", 0.5, 0.3333, 0.4338], ["Ga", 0.6667, 0.6667, 0.4338], ["Ga", 0.8333, 1.0, 0.4338], ["Ga", 0.6667, 0.1667, 0.4338], ["Ga", 0.8333, 0.5, 0.4338], ["Ga", 0.0, 0.8333, 0.4338], ["Ga", 1.0, 0.3333, 0.4338], ["N", 0.0, 0.5, 0.4201], ["N", 0.1667, 0.8333, 0.4201], ["N", 0.0, 0.0, 0.4201], ["N", 0.1667, 0.3333, 0.4201], ["N", 0.3333, 0.6667, 0.4201], ["N", 0.3333, 0.1667, 0.4201], ["N", 0.5, 0.5, 0.4201], ["N", 0.6667, 0.8333, 0.4201], ["N", 0.5, 0.0, 0.4201], ["N", 0.6667, 0.3333, 0.4201], ["N", 0.8333, 0.6667, 0.4201], ["N", 0.8333, 0.1667, 0.4201], ["Ga", 0.0, 0.5, 0.3782], ["Ga", 0.1667, 0.8333, 0.3782], ["Ga", 0.0, 0.0, 0.3782], ["Ga", 0.1667, 0.3333, 0.3782], ["Ga", 0.3333, 0.6667, 0.3782], ["Ga", 0.3333, 0.1667, 0.3782], ["Ga", 0.5, 0.5, 0.3782], ["Ga", 0.6667, 0.8333, 0.3782], ["Ga", 0.5, 0.0, 0.3782], ["Ga", 0.6667, 0.3333, 0.3782], ["Ga", 0.8333, 0.6667, 0.3782], ["Ga", 0.8333, 0.1667, 0.3782], ["N", 0.1667, 0.6667, 0.3645], ["N", 0.3333, 1.0, 0.3645], ["N", 0.1667, 0.1667, 0.3645], ["N", 0.3333, 0.5, 0.3645], ["N", 0.5, 0.8333, 0.3645], ["N", 0.5, 0.3333, 0.3645], ["N", 0.6667, 0.6667, 0.3645], ["N", 0.8333, 1.0, 0.3645], ["N", 0.6667, 0.1667, 0.3645], ["N", 0.8333, 0.5, 0.3645], ["N", 0.0, 0.8333, 0.3645], ["N", 1.0, 0.3333, 0.3645], ["H", 0.3333, 1.0, 0.3427], ["H", 0.1667, 0.1667, 0.3427], ["H", 0.3333, 0.5, 0.3427], ["H", 0.5, 0.8333, 0.3427], ["H", 0.6667, 0.6667, 0.3427], ["H", 0.6667, 0.1667, 0.3427], ["H", 0.8333, 0.5, 0.3427], ["H", 0.0, 0.8333, 0.3427], ["H", 1.0, 0.3333, 0.3427], ["Ga", 0.9998, 0.4969, 0.0026], ["Ga", 0.1646, 0.8332, 0.999], ["Ga", 0.982, 0.9857, 0.9957], ["Ga", 0.1655, 0.3326, 0.9962], ["Ga", 0.3323, 0.6645, 0.0046], ["Ga", 0.335, 0.1678, 0.9943], ["Ga", 0.5001, 0.5022, 0.9997], ["Ga", 0.6613, 0.8327, 0.0031], ["Ga", 0.5012, 0.9995, 0.0009], ["Ga", 0.6661, 0.3285, 0.0004], ["Ga", 0.8313, 0.657, 0.9978], ["Ga", 0.8427, 0.165, 0.0011], ["N", 0.1639, 0.6671, 0.0143], ["N", 0.3323, 0.003, 0.0124], ["N", 0.1611, 0.1592, 0.0082], ["N", 0.3306, 0.4943, 0.0144], ["N", 0.4954, 0.834, 0.0163], ["N", 0.4989, 0.3317, 0.0119], ["N", 0.6699, 0.6663, 0.0131], ["N", 0.833, 0.9966, 0.0151], ["N", 0.6722, 0.1647, 0.0131], ["N", 0.8302, 0.4943, 0.0144], ["N", 0.995, 0.8279, 0.012], ["N", 0.0062, 0.3343, 0.0147], ["Ga", 0.1659, 0.6675, 0.056], ["Ga", 0.3327, 0.001, 0.0546], ["Ga", 0.1657, 0.1653, 0.053], ["Ga", 0.3323, 0.4978, 0.0557], ["Ga", 0.4997, 0.8343, 0.057], ["Ga", 0.4989, 0.3325, 0.0545], ["Ga", 0.6677, 0.6662, 0.0551], ["Ga", 0.8346, 0.9999, 0.056], ["Ga", 0.6679, 0.1664, 0.0554], ["Ga", 0.8326, 0.4998, 0.0558], ["Ga", 0.9988, 0.8329, 0.0543], ["Ga", 0.002, 0.3336, 0.0558], ["N", 0.0, 0.5, 0.0693], ["N", 0.1667, 0.8333, 0.0693], ["N", 0.0, 0.0, 0.0693], ["N", 0.1667, 0.3333, 0.0693], ["N", 0.3333, 0.6667, 0.0693], ["N", 0.3333, 0.1667, 0.0693], ["N", 0.5, 0.5, 0.0693], ["N", 0.6667, 0.8333, 0.0693], ["N", 0.5, 0.0, 0.0693], ["N", 0.6667, 0.3333, 0.0693], ["N", 0.8333, 0.6667, 0.0693], ["N", 0.8333, 0.1667, 0.0693], ["Ga", 0.0, 0.5, 0.1112], ["Ga", 0.1667, 0.8333, 0.1112], ["Ga", 0.0, 0.0, 0.1112], ["Ga", 0.1667, 0.3333, 0.1112], ["Ga", 0.3333, 0.6667, 0.1112], ["Ga", 0.3333, 0.1667, 0.1112], ["Ga", 0.5, 0.5, 0.1112], ["Ga", 0.6667, 0.8333, 0.1112], ["Ga", 0.5, 0.0, 0.1112], ["Ga", 0.6667, 0.3333, 0.1112], ["Ga", 0.8333, 0.6667, 0.1112], ["Ga", 0.8333, 0.1667, 0.1112], ["N", 0.1667, 0.6667, 0.1249], ["N", 0.3333, 1.0, 0.1249], ["N", 0.1667, 0.1667, 0.1249], ["N", 0.3333, 0.5, 0.1249], ["N", 0.5, 0.8333, 0.1249], ["N", 0.5, 0.3333, 0.1249], ["N", 0.6667, 0.6667, 0.1249], ["N", 0.8333, 1.0, 0.1249], ["N", 0.6667, 0.1667, 0.1249], ["N", 0.8333, 0.5, 0.1249], ["N", 0.0, 0.8333, 0.1249], ["N", 1.0, 0.3333, 0.1249], ["Ga", 0.1667, 0.6667, 0.1668], ["Ga", 0.3333, 1.0, 0.1668], ["Ga", 0.1667, 0.1667, 0.1668], ["Ga", 0.3333, 0.5, 0.1668], ["Ga", 0.5, 0.8333, 0.1668], ["Ga", 0.5, 0.3333, 0.1668], ["Ga", 0.6667, 0.6667, 0.1668], ["Ga", 0.8333, 1.0, 0.1668], ["Ga", 0.6667, 0.1667, 0.1668], ["Ga", 0.8333, 0.5, 0.1668], ["Ga", 0.0, 0.8333, 0.1668], ["Ga", 1.0, 0.3333, 0.1668], ["N", 0.0, 0.5, 0.1805], ["N", 0.1667, 0.8333, 0.1805], ["N", 0.0, 0.0, 0.1805], ["N", 0.1667, 0.3333, 0.1805], ["N", 0.3333, 0.6667, 0.1805], ["N", 0.3333, 0.1667, 0.1805], ["N", 0.5, 0.5, 0.1805], ["N", 0.6667, 0.8333, 0.1805], ["N", 0.5, 0.0, 0.1805], ["N", 0.6667, 0.3333, 0.1805], ["N", 0.8333, 0.6667, 0.1805], ["N", 0.8333, 0.1667, 0.1805], ["Ga", 0.0, 0.5, 0.2224], ["Ga", 0.1667, 0.8333, 0.2224], ["Ga", 0.0, 0.0, 0.2224], ["Ga", 0.1667, 0.3333, 0.2224], ["Ga", 0.3333, 0.6667, 0.2224], ["Ga", 0.3333, 0.1667, 0.2224], ["Ga", 0.5, 0.5, 0.2224], ["Ga", 0.6667, 0.8333, 0.2224], ["Ga", 0.5, 0.0, 0.2224], ["Ga", 0.6667, 0.3333, 0.2224], ["Ga", 0.8333, 0.6667, 0.2224], ["Ga", 0.8333, 0.1667, 0.2224], ["N", 0.1667, 0.6667, 0.2361], ["N", 0.3333, 1.0, 0.2361], ["N", 0.1667, 0.1667, 0.2361], ["N", 0.3333, 0.5, 0.2361], ["N", 0.5, 0.8333, 0.2361], ["N", 0.5, 0.3333, 0.2361], ["N", 0.6667, 0.6667, 0.2361], ["N", 0.8333, 1.0, 0.2361], ["N", 0.6667, 0.1667, 0.2361], ["N", 0.8333, 0.5, 0.2361], ["N", 0.0, 0.8333, 0.2361], ["N", 1.0, 0.3333, 0.2361], ["H", 0.3333, 1.0, 0.2579], ["H", 0.1667, 0.1667, 0.2579], ["H", 0.3333, 0.5, 0.2579], ["H", 0.5, 0.8333, 0.2579], ["H", 0.6667, 0.6667, 0.2579], ["H", 0.6667, 0.1667, 0.2579], ["H", 0.8333, 0.5, 0.2579], ["H", 0.0, 0.8333, 0.2579], ["H", 1.0, 0.3333, 0.2579], ["O", 0.1848, 0.3537, 0.6384], ["O", 0.3449, 0.1947, 0.6396], ["O", 0.8709, 0.1813, 0.8591], ["Ta", 0.6472, 0.7064, 0.7752], ["N", 0.3732, 0.1971, 0.952], ["O", 0.904, 0.9045, 0.958], ["O", 0.7323, 0.6828, 0.8062], ["O", 0.8379, 0.6051, 0.9588], ["Ta", 0.5155, 0.1617, 0.9333], ["O", 0.473, 0.6945, 0.7868], ["Y", 0.9872, 0.7982, 0.9289], ["N", 0.7921, 0.0406, 0.9147], ["Ta", 0.8967, 0.1422, 0.8208], ["O", 0.1969, 0.8379, 0.8982], ["Ta", 0.5014, 0.8463, 0.6634], ["O", 0.9454, 0.5966, 0.9111], ["Ta", 0.7713, 0.2753, 0.8716], ["O", 0.6823, 0.2939, 0.9077], ["O", 0.7188, 0.4276, 0.7872], ["Y", 0.5427, 0.1842, 0.6692], ["O", 0.4777, 0.4855, 0.6393], ["N", 0.5833, 0.7685, 0.694], ["O", 0.4688, 0.9974, 0.9094], ["O", 0.7488, 0.8674, 0.7509], ["N", 0.1109, 0.1631, 0.9133], ["O", 0.9338, 0.179, 0.9665], ["Ta", 0.3202, 0.3322, 0.6604], ["O", 0.3396, 0.0393, 0.6973], ["N", 0.776, 0.7519, 0.9071], ["N", 0.8979, 0.2949, 0.8005], ["O", 0.1516, 0.6059, 0.7911], ["O", 0.8749, 0.0364, 0.6997], ["Y", 0.5171, 0.8431, 0.831], ["Ta", 0.3047, 0.2463, 0.9168], ["Ta", 0.8526, 0.5108, 0.6654], ["O", 0.0359, 0.6323, 0.6846], ["O", 0.911, 0.4389, 0.7476], ["O", 0.0138, 0.6849, 0.8367], ["Ta", 0.6501, 0.2457, 0.7988], ["O", 0.996, 0.0034, 0.6435], ["Y", 0.1794, 0.5474, 0.6662], ["O", 0.0352, 0.2662, 0.7504], ["O", 0.3636, 0.684, 0.6378], ["O", 0.1586, 0.8288, 0.9595], ["Ta", 0.6576, 0.9114, 0.7196], ["Ta", 0.082, 0.8431, 0.7485], ["O", 0.6475, 0.1178, 0.7715], ["Ta", 0.6008, 0.6304, 0.8885], ["O", 0.7352, 0.9774, 0.8135], ["Y", 0.3242, 0.8185, 0.9361], ["O", 0.0514, 0.889, 0.7048], ["N", 0.6385, 0.0403, 0.6918], ["Ta", 0.0233, 0.415, 0.771], ["Ta", 0.3522, 0.2027, 0.7195], ["O", 0.906, 0.6924, 0.7493], ["N", 0.7782, 0.333, 0.687], ["Ta", 0.196, 0.8355, 0.6831], ["Y", 0.7364, 0.4776, 0.7373], ["Ta", 0.9602, 0.1939, 0.9269], ["Y", 0.6447, 0.6402, 0.6662], ["O", 0.6724, 0.3106, 0.9597], ["Y", 0.2269, 0.0979, 0.8008], ["O", 0.6432, 0.8152, 0.6399], ["Ta", 0.3554, 0.9809, 0.8737], ["Ta", 0.8501, 0.453, 0.9381], ["N", 0.2218, 0.5299, 0.7431], ["N", 0.2893, 0.7645, 0.8504], ["O", 0.0639, 0.1434, 0.8139], ["O", 0.2158, 0.3819, 0.9564], ["O", 0.9343, 0.3442, 0.9134], ["O", 0.521, 0.0156, 0.856], ["N", 0.2173, 0.793, 0.7421], ["O", 0.3622, 0.8609, 0.7935], ["O", 0.3133, 0.3272, 0.7405], ["Ta", 0.3151, 0.7058, 0.7631], ["O", 0.5003, 0.5404, 0.9618], ["O", 0.6512, 0.5222, 0.8668], ["O", 0.9054, 0.4522, 0.8635], ["O", 0.2529, 0.6068, 0.9134], ["O", 0.5651, 0.7225, 0.8601], ["O", 0.5998, 0.5602, 0.7516], ["O", 0.4524, 0.167, 0.7935], ["O", 0.7588, 0.5689, 0.6927], ["O", 0.463, 0.3313, 0.6874], ["O", 0.2491, 0.9797, 0.8379], ["O", 0.4107, 0.4514, 0.9067], ["O", 0.5127, 0.0031, 0.64], ["O", 0.4872, 0.0237, 0.9617], ["Ta", 0.1902, 0.7879, 0.8206], ["Ta", 0.1802, 0.3649, 0.7227], ["N", 0.3784, 0.1561, 0.8935], ["O", 0.9809, 0.4664, 0.9635], ["O", 0.6459, 0.8811, 0.9671], ["O", 0.6815, 0.3626, 0.6396], ["O", 0.2373, 0.061, 0.7498], ["Ta", 0.0207, 0.0177, 0.6827], ["Ta", 0.3612, 0.5507, 0.9393], ["Ta", 0.8366, 0.2002, 0.6814], ["O", 0.3434, 0.6763, 0.9656], ["O", 0.5267, 0.2437, 0.7338], ["O", 0.8388, 0.1775, 0.6425], ["O", 0.4869, 0.8508, 0.7417], ["N", 0.1778, 0.857, 0.6452], ["N", 0.183, 0.1871, 0.6916], ["Ta", 0.731, 0.8684, 0.9333], ["O", 0.5334, 0.7252, 0.9204], ["N", 0.6715, 0.2805, 0.8395], ["O", 0.3082, 0.4663, 0.6882], ["O", 0.821, 0.645, 0.6403], ["Y", 0.7853, 0.5409, 0.8321], ["Y", 0.1113, 0.6148, 0.8812], ["Y", 0.4426, 0.0253, 0.7549], ["O", 0.1091, 0.8785, 0.7891], ["N", 0.3317, 0.7757, 0.6845], ["O", 0.0307, 0.332, 0.6934], ["O", 0.9887, 0.496, 0.6385]]}, "definitions": "The barrier for holes is the channel's valence edge less the insulator's, and that for electrons is the insulator's conduction edge less the channel's. By our own rule, the glass's valence edge passes over one filled level for every 20 anions, which in oxides usually puts it 0.2 to 0.7 eV under the highest, and with nitrogen can put it further. Its conduction edge passes over up to as many empty levels that are spread over fewer than ten atoms.", "run_times": ["r²SCAN and HSE06 on the channel's crystal (4 atoms): 11 s on 16 vCPUs (Intel Xeon).", "melt, quench and vibrations of the glass with PET-MAD, 6 runs (99 atoms): 1,079 to 2,086 s each on 4 vCPUs (AMD EPYC, Intel Xeon).", "r²SCAN relaxation of the glass in the DFT code, 6 runs (99 atoms): 281 to 701 s each on 16 vCPUs (Intel Xeon).", "levels of the glass in the DFT code, once with HSE06 and twice with dielectric-dependent PBE0, 6 runs (99 atoms): 292 to 492 s each on 16 vCPUs (Intel Xeon).", "melt and quench of the insulator on the channel with PET-MAD, 10 runs (284 atoms): 744 to 3,537 s each on 16 vCPUs (AMD EPYC, Intel Xeon).", "r²SCAN relaxation of the stack in the DFT code, 10 runs (374 atoms): 441 to 2,018 s each on 16 vCPUs (Intel Xeon)."]}